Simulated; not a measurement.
{"formula": "La2Pt3Zn4In", "space_group": "P-4m2", "property": "orbital make-up of the electronic states", "method": {"name": "r²SCAN, with Löwdin's projections of the states", "program": "our DFT code", "known_error": "In our tests on 61 crystals, our DFT code and VASP agreed within 0.05 eV on a centre and 1 point on a share nine times in ten, but another choice of orbitals often changes a share by 10 to 60% of itself, and typically moves a centre by 0.1 eV, or by 0.3 for an early metal's d and 0.7 for a metal's p."}, "notes": ["Our DFT code projects the states on free atoms' orbitals, made orthogonal by Löwdin's method, and our own script averages over energy, so counts and shares are approximate.", "A shell's centre is the mean energy of the middle 80% of its filled states, over all its element's atoms, and its marks are the means around their 10% and 90% points. Its count includes its share of the bonds, so a formally empty shell has one too.", "In our tests against measurement (in arXiv:1505.05245 and arXiv:2007.11150), r²SCAN put the d states of Zn and Cd 1.6 to 3.2 eV too high.", "Energies are from the Fermi level, and states are counted down to −12 eV, or −17 for La 5d, Zn 3d, In 5s and In 5p. A shell may have gaps between its marks, so its centre is a mean and needn't be a level. Weight in a distant band can pull a mark far out, and the centre too.", "Densities of states are of both spins, and are converged to about 5%, except beside narrow peaks and in dips. Those at the Fermi level are averaged over about 0.1 eV, so beside a steep edge they take in its tail.", "The rest of the states lies in shells that aren't named, such as most elements' outer s, or in no orbital, as between the atoms. Most metals' empty p shells aren't projected on, so their neighbours' counts and shares take in part of that weight.", "The d shell of La is wide enough to take in part of the neighbours' states, so its weight in the filled states and at the Fermi level can be too high.", "The f shell of La is empty in the free atom, so its count is mixed in from other states, and its weight in the filled states and at the Fermi level depends much on the projection.", "These states are calculated without spin–orbit coupling, which would split In 5p and Pt 5d."], "structure": {"cell": {"a": 4.183, "c": 11.4}, "sites": [["La", "2g", 0, 0.5, 0.2611], ["Pt", "1a", 0, 0, 0], ["Pt", "2g", 0, 0.5, 0.6342], ["Zn", "1c", 0.5, 0.5, 0.5], ["Zn", "1d", 0, 0, 0.5], ["Zn", "2g", 0, 0.5, 0.8574], ["In", "1b", 0.5, 0.5, 0]], "relaxed_in": "r²SCAN", "starting_structure": "a calculated one from the Alexandria database"}, "values": {"filled_shells": {"La 5d": {"electrons_per_atom": 2.3, "centre_eV": -2.69, "lower_mark_eV": -6.2, "upper_mark_eV": -0.3}, "La 4f": {"electrons_per_atom": 0.2, "centre_eV": -2.0, "lower_mark_eV": -4.8, "upper_mark_eV": -0.2}, "Pt 5d": {"electrons_per_atom": 9.2, "centre_eV": -3.32, "lower_mark_eV": -5.0, "upper_mark_eV": -2.1}, "Zn 3d": {"electrons_per_atom": 10.0, "centre_eV": -7.44, "lower_mark_eV": -7.7, "upper_mark_eV": -7.0}, "In 5s": {"electrons_per_atom": 1.4, "centre_eV": -6.08, "lower_mark_eV": -8.7, "upper_mark_eV": -1.3}, "In 5p": {"electrons_per_atom": 2.7, "centre_eV": -3.07, "lower_mark_eV": -6.7, "upper_mark_eV": -0.4}}, "states_at_the_fermi_level_per_eV_per_atom": 0.55, "mean_states_per_eV_per_atom_in_ranges_from_the_fermi_level": {"−1.5 to 0 eV": 0.41, "−0.3 to 0 eV": 0.48, "0 to 0.3 eV": 0.56, "0 to 1.5 eV": 0.57}, "shares_at_the_fermi_level_percent": {"La 5d": 33, "Pt 5d": 12, "In 5p": 12, "La 4f": 4, "In 5s": 2, "Zn 3d": 1, "the rest": 36}, "states_at_the_fermi_level_per_eV_per_atom_of_its_element": {"La 5d": 0.92, "La 4f": 0.12, "Pt 5d": 0.23, "Zn 3d": 0.01, "In 5s": 0.1, "In 5p": 0.67}}, "ground_state": {"method": "r²SCAN", "program": "our DFT code", "energy_above_hull_meV_per_atom": 64, "magnetic_order": "none"}, "notes_on_the_results": {"notes": ["Within 1.5 eV of the Fermi level the density of states, per eV and atom and averaged over about 0.1 eV, is highest (0.68) at +0.65 eV. Within 1.5 eV of the Fermi level it is lowest (0.31) at −1.25 eV."]}, "run_times": {"this_property": ["Our DFT code, r²SCAN single point with density of states (10 atoms, 243 k-points, 1,536-point k-mesh for the density of states): 31 s on 16 vCPUs (AMD EPYC)."]}}